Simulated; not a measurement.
{"formula": "CdSnSbP", "space_group": "Cc", "property": "point defect", "of": {"defect": "Nb on Sn's site"}, "method": {"name": "DD-RSH-CAM supercell at one k-point, with the atoms held where r²SCAN+rVV10 left them after a search in PBEsol, and corrected for its size", "program": "Our DFT code for the hybrid's energies, with VASP 6.6.1 for the search and the defect's orbitals, our DFT code for the band gap and the permittivities, our DFT code for the step to the valence-band top, and pydefect 0.10.1 for the correction", "known_error": "Seventeen donors' levels were 0.19 eV from measured ones on average, but the six deeper than 0.1 eV were 0.4 off and the worst 1.7. Any check of this hybrid's levels against measurement, here or in the notes, used r²SCAN's step from the supercell's highest filled level to the valence-band top. None was repeated with the hybrid's own step, which is used here. That step is calculated in our DFT code. Those checks against measurement, and any on this hybrid's levels in the notes, took its energies from VASP, and weren't repeated with our DFT code's, which are used here."}, "notes": ["Those differ slightly, which adds to the error of any difference between the runs, and can by itself fail a check.", "Where Nb has a partly filled d or f shell, its levels are less sure, since its structures and spins come from semilocal functionals, and a hybrid too can misplace such a shell.", "Only the nearest neighbours are listed, so longer bonds may be left out."], "caution": "Some of these results are doubtful; see the notes after them.", "values": {"host_band_gap_eV": 0.58, "stable_charges": [1, 0], "transition_levels": [{"charges": "+1/0", "above_valence_band_eV": 0.02, "below_conduction_band_eV": 0.56}]}, "structure": {"cell": {"a": 8.801, "b": 8.81, "c": 7.432, "beta": 125.24}, "sites": [["Cd", "4a", 0, 0.1485, 0], ["Sn", "4a", 0.0355, 0.3877, 0.5012], ["Sb", "4a", 0.1457, 0.121, 0.7504], ["P", "4a", 0.1446, 0.3806, 0.251]], "relaxed_in": "r²SCAN+rVV10", "starting_structure": "a calculated one from the Open Quantum Materials Database"}, "ground_state": {"method": "r²SCAN+rVV10", "program": "our DFT code", "energy_above_hull_meV_per_atom": 20, "magnetic_order": "none"}, "notes_on_the_results": {"notes": ["Charges from +1 to −3 were calculated, in a supercell of 48 atoms whose images lie 11.5 Å apart. There, at one mean-value k-point, away from Γ, VASP relaxed 21 defect structures with PBEsol, and then, with r²SCAN+rVV10, the best at each charge that the defect held. A relaxation stops, often at its first step in the second functional, once it is predicted to gain under 4 meV more in the first or 8 meV in the second, and that gain is counted. One that runs out of steps may have up to 50 meV left. The size correction (after Kumagai and Oba) uses a static permittivity of 13.7 to 14.7 by axis, from our DFT code's perturbation theory with r²SCAN. That functional gives this crystal a direct gap of only 0.31 eV, so the permittivity is a rough one, from a coarse k-mesh that avoids the points of high symmetry.", "VASP then ran DD-RSH-CAM on four of the defect's structures and on the perfect cell, with the atoms held. Those are the states that were stable in r²SCAN or might become so, with any other spin that lay lowest in PBEsol but that neither of the two could hold, and the hybrid hasn't tested any other charge. The valence-band top is the perfect cell's highest level, moved by DD-RSH-CAM's own step from its k-point to the true top, and the gap of 0.6 eV is DD-RSH-CAM's by our DFT code. These values leave out spin–orbit coupling, which narrows the ground state's gap by 0.07 eV. The step from the perfect cell's highest filled level to the valence-band top is 0.37 eV, by two DD-RSH-CAM runs in our DFT code on r²SCAN+rVV10's structures: the perfect supercell at its one k-point, and the crystal's own cell on a k-mesh. Having only one k-point shifts that level, usually downwards through the exact exchange, and counting the step from it cancels that error. DD-RSH-CAM's share of exact exchange falls from 100% at short range to 7% at long range, which is the inverse of the crystal's electronic permittivity, and is half way between at 0.4 Å. Our DFT code then ran each of VASP's DD-RSH-CAM supercells again, with its own PAW files, starting from VASP's spins, and sought no other spin. The hybrid's energies and forces, the potentials for its size corrections and the perfect cell's levels are all our DFT code's. VASP's runs give only the shapes and heights of the defect's orbitals, which decide whether a state counts, and the atoms' shares of the spin.", "As the Fermi level rises through the gap, the defect's charge goes from +1 to 0. (+1/0) lies 0.02 eV above the valence-band top and 0.56 eV below the conduction-band bottom. No negative state was found to be stable in the gap (though the crossing (0/−1) lies only 0.02 eV inside the conduction band).", "Counting from the valence-band top, the study from r²SCAN+rVV10's energies, in HSE06's gap of 0.6 eV, has (+1/0) at 0.13 eV. That puts (+1/0) 0.46 eV below HSE06's conduction-band bottom.", "At a charge of +1, it has 2 P at 2.42 Å and 2 Sb at 2.70 Å, where Sn had 2 P at 2.54 Å and 2 Sb at 2.80 Å. At a charge of 0, with one unpaired electron and 77% of the atoms' spin on one Nb, it has 2 P at 2.42 Å and 2 Sb at 2.70 Å, where Sn had 2 P at 2.54 Å and 2 Sb at 2.80 Å.", "The level (+1/0) lies so near the valence-band top that the charge +1 may not be stable.", "The remaining notes are on the crystal's structure and ground state.", "In r²SCAN+rVV10, a gap as narrow as this crystal's is often half the real one, or less."]}, "run_times": {"this_property": ["Our DFT code, r²SCAN DFPT permittivity and Born charges with their ground state (8 atoms, 180 k-points, further k-points of its own for the field's response): 3.2 min on 16 vCPUs (AMD EPYC).", "Our DFT code, RPA@r²SCAN dielectric matrix at one q-point with its ground state (8 atoms, 2 k-points, 982 empty bands, 150 eV screening cutoff): 18 s on 16 vCPUs (AMD EPYC).", "Our DFT code, DD-RSH-CAM single point (8 atoms, 75 k-points): 2.1 min on 16 vCPUs (AMD EPYC).", "Our DFT code, DD-RSH-CAM's screened stand-in single point with band energies, 2 runs (8 atoms, 75 k-points): 3.0 min (bands at 4 k-points) and 3.9 min (bands at 5 k-points) on 16 vCPUs (AMD EPYC).", "Our DFT code, r²SCAN single point, 2 runs (8 atoms): 9 s (36 k-points) and 16 s (180 k-points) on 4 vCPUs (Intel Xeon 6975P-C).", "Our DFT code, r²SCAN single point with band energies, 5 runs (8 atoms): from 8 s (100 k-points, bands at 1 k-point) to 52 s (100 k-points, bands at 177 k-points) on 4 vCPUs, summing to 1.8 min.", "Our DFT code, HSE06 single point with band energies (8 atoms, 75 k-points, bands at 4 k-points): 2.3 min on 16 vCPUs (AMD EPYC).", "Our DFT code, r²SCAN DFPT permittivity and Born charges with their ground state (8 atoms, 32 k-points): 2.9 min on 4 vCPUs (AMD EPYC 9R45).", "Our DFT code, r²SCAN DFPT Γ-point phonons with their ground state (8 atoms, 32 k-points): 21 min on 4 vCPUs (AMD EPYC 9R45).", "pydefect, finite-size charge corrections, 34 runs: 2 to 3 s each on 4 vCPUs, summing to 98 s.", "Our DFT code, DD-RSH-CAM single point of the perfect supercell for the step to the valence-band top (48 atoms, 1 k-point): 23 s on 16 vCPUs (Intel Xeon).", "Our DFT code, DD-RSH-CAM single point with band edges for the step to the valence-band top (8 atoms, 100 k-points): 27 s on 16 vCPUs (Intel Xeon).", "Our DFT code, DD-RSH-CAM single point of a supercell, 5 runs (48 atoms, 1 k-point): from 1.7 min to 4.5 min on 4 vCPUs (Intel Xeon), summing to 18 min.", "Its runs, timed or not, include those on the perfect crystal, and the semilocal search for the defect's structures."]}}